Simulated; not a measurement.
{"formula": "TmBi", "space_group": "Fm-3m", "property": "relaxed structure and formation energy", "method": {"name": "r²SCAN+rVV10", "program": "our DFT code", "known_error": "On compounds with a large volume per atom in our tests, it missed measured formation enthalpies by 0.06 eV per atom and volumes by 1.7% on average. Its competing phases and elements may have used one too. Put on one zero, their energies agreed within 0.13 meV per atom in nine of ten, but about one magnetic run in fifty ended in another state."}, "notes": ["A learned potential took the relaxation's first steps, and DFT finished it. No distortion of lower symmetry was looked for, except any that an order of spins or orbitals brings, so the crystal may be unstable against one.", "The values with spin–orbit coupling rest on a further run, with no atom moved. All the others leave it out. In our tests on four compounds of Pb, formation energies lay 0.12 eV per atom below measured enthalpies on average without the coupling, and 0.03 below with it. The coupling's change in the states at the Fermi level is from a coarse mesh of k-points, which in our tests left it up to 0.06 per eV per atom off.", "The hull is built from a list of measured and predicted phases of these elements, in the same method. Most of those were relaxed by a learned potential and then loosely by DFT, which in a few left the potential's cell as it was.", "The states at the Fermi level are averaged over about 0.1 eV.", "Our list of phases has no other structure of this formula, so none was compared.", "Tm is calculated as trivalent, with its 4f electrons held in the core, so their moment and levels are left out. Its PAW file is pslibrary's, regenerated with an added f projector that was set by agreement with VASP.", "Its values with spin–orbit coupling are our DFT code's without it, plus the changes that VASP finds in r²SCAN, since our DFT code can't add it with our PAW files that hold 4f electrons in the core."], "values": {"formation_energy_eV_per_atom": -1.034, "energy_above_hull_meV_per_atom": 0, "band_gap_eV": 0.0, "states_at_fermi_level_per_eV_per_atom": 0.11, "unenhanced_sommerfeld_coefficient_mJ_per_K2_per_mol_of_atoms": 0.27, "density_g_per_cm3": 10.56, "volume_Å3_per_atom": 29.72, "magnetic_order_without_4f_moments": "none", "formation_energy_with_spin_orbit_eV_per_atom": -1.012, "band_gap_with_spin_orbit_eV": 0.0, "states_at_fermi_level_with_spin_orbit_per_eV_per_atom": 0.14, "dimensions_of_bonding": 3, "is_polar": false, "nearest_neighbours_Å": {"Tm–Bi": 3.1}, "neighbours": {"Tm": "6 Bi at 3.10 Å [octahedron]", "Bi": "6 Tm at 3.10 Å [octahedron]"}, "lowest_mixture_of_other_formulas": [{"formula": "Tm4Bi3", "space_group": "I-43d", "share_of_atoms": 0.875, "formation_energy_eV_per_atom": -0.83, "structure_is_by_analogy": true}, {"formula": "Bi", "share_of_atoms": 0.125}], "energy_above_that_mixture_meV_per_atom": -308}, "structure": {"cell": {"a": 6.195}, "sites": [["Tm", "4a", 0, 0, 0], ["Bi", "4b", 0.5, 0.5, 0.5]], "relaxed_in": "r²SCAN+rVV10", "before_relaxation": {"source": "a calculated one from the Materials Project", "space_group": "Fm-3m", "cell": {"a": 6.24}, "sites": [["Tm", "4a", 0, 0, 0], ["Bi", "4b", 0.5, 0.5, 0.5]]}}, "notes_on_the_results": {"notes": ["The formation energy is relative to hcp Tm (with weak ferromagnetic 5d moments in r²SCAN+rVV10; another order or stacking of that metal may lie slightly lower) and rhombohedral Bi.", "The relaxed crystal is itself among the listed phases, one from the Materials Project, and the Materials Project or the COD lists a sample in its space group.", "Formation energies here have false steps from one lanthanide to the next. The energy above the hull mostly cancels these steps. These calculations overstate the lanthanides' contraction. In our r²SCAN tests against measured cells, insulators' volumes were typically 2% too large with Pr or Nd and 1 to 2% too small with Dy to Tm, against 0.5% too large with Y, La or Lu.", "No lower state came from starting with parallel spins.", "Its electrons could fill whole bands, but these overlap the next by at least 1.05 eV.", "In r²SCAN+rVV10 the crystal came out without moments, but a metal with much Tm can have a lower state with weak 5d moments, as the element has. Its formation energy, and any height above the hull, would then be slightly too high."]}, "run_times": {"relaxation_and_ground_state": ["The learned potential PET-OMat, first guess at the structure, which DFT may not use (2 atoms): 8 s on 4 vCPUs (Intel Xeon).", "Our DFT code, r²SCAN+rVV10 single point, 4 runs (2 atoms): from 4 s (1,024 k-points, light settings) to 7 s (1,024 k-points, spin-polarised, light settings) on 4 vCPUs (AMD EPYC), summing to 21 s.", "Our DFT code, r²SCAN+rVV10 relaxation, 2 runs (2 atoms, 4 steps): 10 s (12×12×12 k-mesh) and 10 s (15×15×15 k-mesh) on 4 vCPUs (AMD EPYC).", "Our DFT code, r²SCAN+rVV10 single point with band energies (2 atoms, 9×9×9 k-mesh, bands at 132 k-points): 6 s on 4 vCPUs (AMD EPYC)."]}}